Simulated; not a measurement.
{"series": "Sb on S's site in different crystals", "what_changes": "the host, in order of its band gap", "about": "These values are gathered from the members' own records, and the series may have further members that aren't given here. A pair of members is compared in the methods that have both. The methods disagree on it if two put it in opposite orders, each by more than any stated margin, and it's otherwise too close to tell if one is within that margin. Signs are counted likewise. A percentage is null where the mean size is within the margin. Agreement between methods doesn't show that they're right.", "quantities": [{"quantity": "the donor level, at which it stops being positive, in eV below the conduction-band bottom", "methods_and_checks": ["Each member is one guest atom in a supercell at one k-point, corrected for the cell's size, and usually by a larger cell in r²SCAN, which in narrow gaps has four. With VASP its structures were searched for in PBEsol and relaxed in r²SCAN, with rVV10 where that is named. The hybrids HSE06 and DD-RSH-CAM, in our DFT code, start mainly from those and from each other's, and r²SCAN's levels are set against HSE06's band edges, so the three aren't independent. Spin–orbit coupling is left out. Where an element has several sites, members may be on different ones. A value that isn't settled is left out, and the members' own records have further doubts. On 104 measured levels r²SCAN was 14% of the gap off on average, which passed our mark. It missed on 3d metals on a site and in Ge. On 105 measured levels HSE06 was 13% of the gap off on average, which passed our mark. It missed on 3d metals on a site, on interstitials and in Ge. On 98 measured levels DD-RSH-CAM was 16% of the gap off on average, which passed our mark. It missed on 3d metals on a site, on interstitials, in Ge, on single acceptors, on interstitial hydrogen and on 3d metals. The tests of the method as it's run here weren't blind: the calculation, and our rules for which values count, were refined after results on those cases had been seen, though nothing was fitted to them. In earlier blind tests against measurement, all three passed our mark on hydrogen and missed it on single donors, and r²SCAN passed it on 3d metals and missed it on single acceptors. A level in the gap is never negative, so the tally of signs says nothing here."], "members": [{"member": "PbS (Fm-3m)", "note": "None was found in each method."}, {"member": "MoS2 (P6_3/mmc)", "note": "None was found in each method."}, {"member": "MoS2 (R3m)", "note": "None was found in each method."}, {"member": "Ge4Se3S (P-1)", "note": "None is counted, though there may be one, in each method."}, {"member": "WS2 (P6_3/mmc)", "note": "None was found in each method."}, {"member": "Ge4SeS3 (P-1)", "note": "It is (+1/−1) in r²SCAN+rVV10.", "r²SCAN+rVV10": 1.32, "HSE06": 1.41, "DD-RSH-CAM": 1.33}, {"member": "HfS2 (P-3m1)", "r²SCAN+rVV10": 0.93, "HSE06": 0.96, "DD-RSH-CAM": 1.03}, {"member": "CdS (F-43m)", "note": "It isn't settled in r²SCAN.", "HSE06": 1.29, "DD-RSH-CAM": 1.48}, {"member": "CdS (P6_3mc)", "note": "It isn't settled in r²SCAN+rVV10. It was also given starting structures that our other runs suggested, which other members may have lacked.", "HSE06": 1.6, "DD-RSH-CAM": 1.82}, {"member": "Zn4SeS3 (P-43m)", "note": "It isn't settled in r²SCAN.", "HSE06": 2.23, "DD-RSH-CAM": 2.5}, {"member": "ZnS (F-43m)", "note": "It isn't settled in r²SCAN.", "HSE06": 2.48, "DD-RSH-CAM": 2.78}], "agreement": {"margin": 0.05, "all methods": {"on_each_member's_sign": {"agree": 6, "disagree": 0}, "on_each_pair's_order": {"agree": 14, "disagree": 1}}, "DD-RSH-CAM against HSE06": {"on_each_member's_sign": {"agree": 6, "disagree": 0}, "on_each_pair's_order": {"agree": 14, "disagree": 1}, "mean_difference": 0.162, "mean_absolute_difference_as_percent_of_the_mean_size": 11.3, "mean_absolute_difference_in_changes_between_members_as_percent_of_their_mean_size": 23.8}, "r²SCAN+rVV10 against HSE06": {"on_each_member's_sign": {"agree": 2, "disagree": 0}, "on_each_pair's_order": {"agree": 1, "disagree": 0}, "mean_difference": -0.06, "mean_absolute_difference_as_percent_of_the_mean_size": 5.1, "mean_absolute_difference_in_changes_between_members_as_percent_of_their_mean_size": 13.3}}}, {"quantity": "the acceptor level, at which it turns negative, in eV above the valence-band top", "methods_and_checks": ["Each member is one guest atom in a supercell at one k-point, corrected for the cell's size, and usually by a larger cell in r²SCAN, which in narrow gaps has four. With VASP its structures were searched for in PBEsol and relaxed in r²SCAN, with rVV10 where that is named. The hybrids HSE06 and DD-RSH-CAM, in our DFT code, start mainly from those and from each other's, and r²SCAN's levels are set against HSE06's band edges, so the three aren't independent. Spin–orbit coupling is left out. Where an element has several sites, members may be on different ones. A value that isn't settled is left out, and the members' own records have further doubts. On 104 measured levels r²SCAN was 14% of the gap off on average, which passed our mark. It missed on 3d metals on a site and in Ge. On 105 measured levels HSE06 was 13% of the gap off on average, which passed our mark. It missed on 3d metals on a site, on interstitials and in Ge. On 98 measured levels DD-RSH-CAM was 16% of the gap off on average, which passed our mark. It missed on 3d metals on a site, on interstitials, in Ge, on single acceptors, on interstitial hydrogen and on 3d metals. The tests of the method as it's run here weren't blind: the calculation, and our rules for which values count, were refined after results on those cases had been seen, though nothing was fitted to them. In earlier blind tests against measurement, all three passed our mark on hydrogen and missed it on single donors, and r²SCAN passed it on 3d metals and missed it on single acceptors. A level in the gap is never negative, so the tally of signs says nothing here."], "members": [{"member": "PbS (Fm-3m)", "note": "A hydrogen-like model gives it in each method.", "r²SCAN+rVV10": 0.0, "HSE06": 0.0, "DD-RSH-CAM": 0.0}, {"member": "MoS2 (P6_3/mmc)", "note": "A hydrogen-like model gives it in each method.", "r²SCAN+rVV10": 0.09, "HSE06": 0.09, "DD-RSH-CAM": 0.09}, {"member": "MoS2 (R3m)", "note": "A hydrogen-like model gives it in each method.", "r²SCAN+rVV10": 0.08, "HSE06": 0.08, "DD-RSH-CAM": 0.08}, {"member": "Ge4Se3S (P-1)", "note": "A spread carrier makes it less sure in HSE06 and DD-RSH-CAM.", "r²SCAN+rVV10": 0.2, "HSE06": 0.35, "DD-RSH-CAM": 0.37}, {"member": "WS2 (P6_3/mmc)", "note": "A hydrogen-like model gives it in each method.", "r²SCAN+rVV10": 0.09, "HSE06": 0.09, "DD-RSH-CAM": 0.09}, {"member": "Ge4SeS3 (P-1)", "note": "It is (+1/−1) in r²SCAN+rVV10.", "r²SCAN+rVV10": 0.29, "HSE06": 0.43, "DD-RSH-CAM": 0.45}, {"member": "HfS2 (P-3m1)", "r²SCAN+rVV10": 1.06, "HSE06": 1.08, "DD-RSH-CAM": 1.21}, {"member": "CdS (F-43m)", "note": "It rests on a trapped carrier's orbital in r²SCAN.", "r²SCAN": 1.4, "HSE06": 1.28, "DD-RSH-CAM": 1.66}, {"member": "CdS (P6_3mc)", "note": "It rests on a trapped carrier's orbital in r²SCAN+rVV10. It was also given starting structures that our other runs suggested, which other members may have lacked.", "r²SCAN+rVV10": 1.34, "HSE06": 1.28, "DD-RSH-CAM": 1.66}, {"member": "Zn4SeS3 (P-43m)", "note": "It rests on a trapped carrier's orbital in r²SCAN.", "r²SCAN": 1.48, "HSE06": 1.42, "DD-RSH-CAM": 1.84}, {"member": "ZnS (F-43m)", "note": "It rests on a trapped carrier's orbital in r²SCAN.", "r²SCAN": 1.64, "HSE06": 1.53, "DD-RSH-CAM": 1.99}], "agreement": {"margin": 0.05, "all methods": {"on_each_member's_sign": {"agree": 10, "disagree": 0, "too_close_to_tell": 1}, "on_each_pair's_order": {"agree": 51, "disagree": 0, "too_close_to_tell": 4}}, "DD-RSH-CAM against HSE06": {"on_each_member's_sign": {"agree": 10, "disagree": 0, "too_close_to_tell": 1}, "on_each_pair's_order": {"agree": 51, "disagree": 0, "too_close_to_tell": 4}, "mean_difference": 0.165, "mean_absolute_difference_as_percent_of_the_mean_size": 23.7, "mean_absolute_difference_in_changes_between_members_as_percent_of_their_mean_size": 30.4}, "r²SCAN+rVV10 against HSE06": {"on_each_member's_sign": {"agree": 7, "disagree": 0, "too_close_to_tell": 1}, "on_each_pair's_order": {"agree": 25, "disagree": 0, "too_close_to_tell": 3}, "mean_difference": -0.0312, "mean_absolute_difference_as_percent_of_the_mean_size": 10.9, "mean_absolute_difference_in_changes_between_members_as_percent_of_their_mean_size": 14.6}, "r²SCAN against HSE06": {"on_each_member's_sign": {"agree": 3, "disagree": 0}, "on_each_pair's_order": {"agree": 3, "disagree": 0}, "mean_difference": 0.0967, "mean_absolute_difference_as_percent_of_the_mean_size": 6.9, "mean_absolute_difference_in_changes_between_members_as_percent_of_their_mean_size": 24.0}}}, {"quantity": "formation energy from the elements at 0 K, with the Fermi level in mid-gap, in eV", "methods_and_checks": ["The guest comes from its element at 0 K, and any atom that it replaces returns to its own, so no compound limits their chemical potentials. The Fermi level is in the middle of HSE06's gap, and each method has its own lowest charge there. The elements have r²SCAN's structures and magnetic orders in each method, but for weak moments and moves worth under 0.05 eV, and any change that r²SCAN found in a larger supercell is added in each. Unless it's noted otherwise, the r²SCAN and rev-vdW-DF2 values are VASP's, shifted by our DFT code's difference from it on single points in r²SCAN. The HSE06 value comes from the same code and supercells as its levels, with no dispersion forces. The rev-vdW-DF2 value comes from single points in VASP on r²SCAN's structures and spins, at each charge within 0.5 eV of the lowest in r²SCAN. HSE06's and rev-vdW-DF2's formation energies haven't been checked against measurements."], "members": [{"member": "PbS (Fm-3m)", "r²SCAN+rVV10": 1.97, "HSE06": 1.91, "rev-vdW-DF2": 1.92}, {"member": "MoS2 (P6_3/mmc)", "r²SCAN+rVV10": 2.02, "HSE06": 1.87, "rev-vdW-DF2": 1.88}, {"member": "MoS2 (R3m)", "r²SCAN+rVV10": 1.98, "HSE06": 1.83, "rev-vdW-DF2": 1.84}, {"member": "Ge4Se3S (P-1)", "r²SCAN+rVV10": 1.42, "HSE06": 1.38, "rev-vdW-DF2": 1.44}, {"member": "WS2 (P6_3/mmc)", "r²SCAN+rVV10": 2.31, "HSE06": 2.18, "rev-vdW-DF2": 2.21}, {"member": "Ge4SeS3 (P-1)", "r²SCAN+rVV10": 1.56, "HSE06": 1.52, "rev-vdW-DF2": 1.58}, {"member": "CdS (F-43m)", "r²SCAN": 2.85, "HSE06": 2.98}, {"member": "CdS (P6_3mc)", "note": "It was also given starting structures that our other runs suggested, which other members may have lacked.", "r²SCAN+rVV10": 2.89, "HSE06": 3.04}, {"member": "Zn4SeS3 (P-43m)", "r²SCAN": 3.23, "rev-vdW-DF2": 3.16}, {"member": "ZnS (F-43m)", "r²SCAN": 3.49, "HSE06": 3.62, "rev-vdW-DF2": 3.42}], "agreement": {"margin": 0.1, "all methods": {"on_each_member's_sign": {"agree": 10, "disagree": 0}, "on_each_pair's_order": {"agree": 26, "disagree": 0, "too_close_to_tell": 3}}, "rev-vdW-DF2 against HSE06": {"on_each_member's_sign": {"agree": 7, "disagree": 0}, "on_each_pair's_order": {"agree": 18, "disagree": 0, "too_close_to_tell": 3}, "mean_difference": -0.00286, "mean_absolute_difference_as_percent_of_the_mean_size": 2.7, "mean_absolute_difference_in_changes_between_members_as_percent_of_their_mean_size": 11.1}, "r²SCAN+rVV10 against HSE06": {"on_each_member's_sign": {"agree": 7, "disagree": 0}, "on_each_pair's_order": {"agree": 18, "disagree": 0, "too_close_to_tell": 3}, "mean_difference": 0.06, "mean_absolute_difference_as_percent_of_the_mean_size": 5.2, "mean_absolute_difference_in_changes_between_members_as_percent_of_their_mean_size": 19.0}, "r²SCAN against HSE06": {"on_each_member's_sign": {"agree": 2, "disagree": 0}, "on_each_pair's_order": {"agree": 1, "disagree": 0}, "mean_difference": -0.13, "mean_absolute_difference_as_percent_of_the_mean_size": 3.9, "mean_absolute_difference_in_changes_between_members_as_percent_of_their_mean_size": 0.0}}}]}